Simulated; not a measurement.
{"material": "In₀.₂₅Al₀.₅₆₂₅Ga₀.₁₈₇₅N/Al₀.₄₃₇₅Ga₀.₅₆₂₅N on GaN(0001)", "family": "junctions of wurtzite nitrides and oxides", "design": {"substrate": "GaN", "face": "0001", "first": "In0.25Al0.5625Ga0.1875N", "second": "Al0.4375Ga0.5625N"}, "junction": "In₀.₂₅Al₀.₅₆₂₅Ga₀.₁₈₇₅N/Al₀.₄₃₇₅Ga₀.₅₆₂₅N on GaN(0001)", "substrate": "GaN", "face": "0001", "method": "VASP 6.6.1, with our DFT code for larger cells. Each layer is strained to the substrate's lattice and relaxed in r²SCAN+rVV10. Its band edges are HSE06's, plus the shift that spin–orbit coupling gives the valence edge in r²SCAN. A superlattice of the two, relaxed in r²SCAN, lines them up. An alloy's conduction edge is the centre of its lowest unfolded valley. For the first layer, our DFT code then relaxed the small cell and several random ones of 256 atoms in r²SCAN+rVV10, under the same strain, and calculated their levels in HSE06. The random cells' mean edges take the place of the small cell's. They are lined up with that cell by the mean potential at their atoms. The two programs' energies are matched at the small cell's highest filled and lowest empty levels, and our DFT code's unfolded weights are scaled to match VASP's in the small cell. The superlattice, the spin–orbit shift and the structures that are shown are the small cell's.", "check_against_measurements": {"summary": "Against ten measured wurtzite junctions, all with GaN or ZnO as one side, changes in the barrier for holes were worse than predicting none. That comes from ScAlN on GaN, which missed a second-hand value (Jin et al., 2020, as quoted by Lonergan et al., 2026) by 0.79 eV. Our DFT code gives the same barrier within 0.01, and the cause is unchecked. Scandium was left out of these rules after that was seen. The other nine missed by 0.07 on average, where their measured barriers average only 0.11 and none is over 0.25, so they miss the bar too. Of four barriers for electrons, two came out at about half the measured value, and one at over twice it. Larger barriers are unchecked, and the gaps weren't scored.", "properties": {"barrier for electrons": {"bar": "missed, with only four measured junctions against the six needed, which were 0.18 eV off on barriers that average 0.33", "least_change_taken_as_resolved": "0.35 eV"}, "barrier for holes": {"bar": "missed, with an error in a change of 0.25 eV, or 0.09 without one junction with scandium, where predicting no change has 0.17 and the bar is half of that", "least_change_taken_as_resolved": "0.35 eV"}}, "failed": {"barrier for holes, counting one junction with scandium, which was then left out of the family": "an error in a change of 0.25 eV, against a bar of 0.09 and 0.17 for predicting no change"}}, "limits": "The atoms are at rest and the interfaces abrupt. Each layer is taken as coherent and uniform, whether or not it could be grown so. This method's gaps are mostly too small, by up to about 0.3 eV in cubic III–V compounds, 0.5 in cubic II–VI ones and 0.9 in ZnO, so it can close a narrow gap that is really open. On this polar face the layers' polarisation gives them fields. The barriers are the steps at the interfaces, without those. In the first layer, the small cell lines indium up in a chain, which tends to lift and split its top valence levels. That is why the edges are from larger cells. The splitting and the structures that are shown, the superlattice's too, have the chain, and aren't the random alloy's. The random cells' standard errors are only from the scatter between them, and their edges aren't known to have converged with their size. In the first layer, the highest level of some random cells is a tail state with little of Γ's weight, and their band itself lies lower. The alloy of the second layer has only its small cell. An alloy's small cell can split its top valence bands without any strain, which lifts its valence edge. The small cell also mixes the valleys, so the conduction edge can lie 0.3 eV or more above the cell's lowest level, and is then uncertain by about 0.1. The line-up is the mean over two cuts of the alloy's cell, of which the first is shown. The check against measurements was made without the larger cells, so it doesn't test that step.", "definition": "A barrier is the step in energy that a carrier meets in passing from the first layer into the second, as the mean of the superlattice's two interfaces. For electrons it is the second layer's conduction edge less the first's, and for holes the first layer's valence edge less the second's.", "barriers_eV": {"HSE06": {"electrons": 0.651, "holes": 0.14}, "HSE06 with spin–orbit coupling": {"electrons": 0.651, "holes": 0.138}}, "alignment_as_calculated": "of type I, with both carriers in the first layer, though its smaller barrier is near enough to zero for the method's error to change the type", "fields_along_0001_in_the_superlattices_layers_MV_per_cm": [-2.5, 3.0], "first_layer": {"material": "In0.25Al0.5625Ga0.1875N", "cell": "one special quasirandom structure of 32 atoms, and 12 random cells of 256 for its edges", "unstrained_a_by_Vegards_law_A": 3.227, "mean_strain_in_plane_percent": -1.39, "strain_along_growth_axis_percent": 1.28, "mean_tensile_stress_in_plane_GPa": -5.1, "mean_bond_lengths_A": {"Al–N": 1.904, "Ga–N": 1.951, "In–N": 2.098}, "band_gap_eV": {"HSE06": 3.211, "HSE06 with spin–orbit coupling": 3.213}, "standard_errors_of_the_random_cells_mean_eV": {"valence_edge": 0.027, "conduction_edge": 0.01, "gap": 0.034}, "small_cells_HSE06_valleys_above_its_own_conduction_edge_eV": {"Γ": [0.0], "U": [1.93, 1.97, 1.93], "K": [2.49], "M": [2.87, 2.85, 2.82]}, "small_cells_r2SCAN_splitting_of_top_two_valence_bands_by_strain_and_its_low_symmetry_eV": 0.156, "small_cells_own_highest_level_above_the_valence_edge_eV": 0.074, "structure_before_relaxing": {"cell_A": [[6.364, 0.0, 0.0], [-3.182, 5.511, 0.0], [0.0, 0.0, 10.48]], "symbols": ["In", "N", "Al", "N", "Al", "N", "Al", "N", "Al", "N", "In", "N", "Ga", "N", "Al", "N", "Ga", "N", "Al", "N", "In", "N", "Al", "N", "Al", "N", "Ga", "N", "In", "N", "Al", "N"], "positions_A": [[0.0, 1.837, 1.31], [0.0, 1.837, 3.275], [1.591, 0.919, 3.93], [1.591, 0.919, 0.655], [0.0, 1.837, 6.55], [0.0, 1.837, 8.515], [1.591, 0.919, 9.17], [1.591, 0.919, 5.895], [-1.591, 4.593, 1.31], [-1.591, 4.593, 3.275], [0.0, 3.674, 3.93], [0.0, 3.674, 0.655], [-1.591, 4.593, 6.55], [-1.591, 4.593, 8.515], [0.0, 3.674, 9.17], [0.0, 3.674, 5.895], [3.182, 1.837, 1.31], [3.182, 1.837, 3.275], [4.773, 0.919, 3.93], [4.773, 0.919, 0.655], [3.182, 1.837, 6.55], [3.182, 1.837, 8.515], [4.773, 0.919, 9.17], [4.773, 0.919, 5.895], [1.591, 4.593, 1.31], [1.591, 4.593, 3.275], [3.182, 3.674, 3.93], [3.182, 3.674, 0.655], [1.591, 4.593, 6.55], [1.591, 4.593, 8.515], [3.182, 3.674, 9.17], [3.182, 3.674, 5.895]]}, "structure_after_relaxing": {"cell_A": [[6.364, 0.0, 0.0], [-3.182, 5.511, 0.0], [0.0, 0.0, 10.525]], "symbols": ["In", "N", "Al", "N", "Al", "N", "Al", "N", "Al", "N", "In", "N", "Ga", "N", "Al", "N", "Ga", "N", "Al", "N", "In", "N", "Al", "N", "Al", "N", "Ga", "N", "In", "N", "Al", "N"], "positions_A": [[0.01, 1.832, 1.305], [0.011, 1.714, 3.394], [1.575, 0.896, 3.94], [1.679, 0.827, 0.552], [-0.007, 1.798, 6.603], [-0.011, 1.812, 8.578], [1.59, 0.902, 9.213], [1.474, 0.875, 5.865], [-1.588, 4.612, 1.251], [-1.659, 4.708, 3.136], [-0.013, 3.71, 3.988], [-0.014, 3.809, 0.594], [-1.614, 4.6, 6.629], [-1.62, 4.584, 8.617], [-0.02, 3.672, 9.217], [-0.083, 3.582, 6.106], [3.171, 1.812, 1.303], [3.173, 1.786, 3.308], [4.789, 0.911, 3.903], [4.68, 0.844, 0.597], [3.193, 1.845, 6.591], [3.181, 1.847, 8.734], [4.762, 0.915, 9.265], [4.904, 0.98, 5.782], [1.58, 4.607, 1.244], [1.661, 4.693, 3.149], [3.195, 3.706, 3.814], [3.186, 3.703, 0.686], [1.643, 4.605, 6.664], [1.603, 4.583, 8.784], [3.188, 3.67, 9.311], [3.296, 3.74, 5.747]]}}, "second_layer": {"material": "Al0.4375Ga0.5625N", "cell": "one special quasirandom structure of 32 atoms", "unstrained_a_by_Vegards_law_A": 3.147, "mean_strain_in_plane_percent": 1.11, "strain_along_growth_axis_percent": -0.41, "mean_tensile_stress_in_plane_GPa": 5.3, "mean_bond_lengths_A": {"Al–N": 1.905, "Ga–N": 1.956}, "band_gap_eV": {"HSE06": 4.002, "HSE06 with spin–orbit coupling": 4.003}, "HSE06_valleys_above_conduction_edge_eV": {"Γ": [0.0], "U": [1.68, 1.68, 1.68], "M": [2.38, 2.34, 2.36], "K": [2.34]}, "r2SCAN_splitting_of_top_two_valence_bands_by_strain_and_the_cells_low_symmetry_eV": 0.102, "structure_before_relaxing": {"cell_A": [[6.364, 0.0, 0.0], [-3.182, 5.511, 0.0], [0.0, 0.0, 10.111]], "symbols": ["Al", "N", "Al", "N", "Ga", "N", "Ga", "N", "Al", "N", "Al", "N", "Ga", "N", "Ga", "N", "Ga", "N", "Ga", "N", "Al", "N", "Ga", "N", "Ga", "N", "Al", "N", "Ga", "N", "Al", "N"], "positions_A": [[0.0, 1.837, 1.264], [0.0, 1.837, 3.16], [1.591, 0.919, 3.792], [1.591, 0.919, 0.632], [0.0, 1.837, 6.319], [0.0, 1.837, 8.215], [1.591, 0.919, 8.847], [1.591, 0.919, 5.687], [-1.591, 4.593, 1.264], [-1.591, 4.593, 3.16], [0.0, 3.674, 3.792], [0.0, 3.674, 0.632], [-1.591, 4.593, 6.319], [-1.591, 4.593, 8.215], [0.0, 3.674, 8.847], [0.0, 3.674, 5.687], [3.182, 1.837, 1.264], [3.182, 1.837, 3.16], [4.773, 0.919, 3.792], [4.773, 0.919, 0.632], [3.182, 1.837, 6.319], [3.182, 1.837, 8.215], [4.773, 0.919, 8.847], [4.773, 0.919, 5.687], [1.591, 4.593, 1.264], [1.591, 4.593, 3.16], [3.182, 3.674, 3.792], [3.182, 3.674, 0.632], [1.591, 4.593, 6.319], [1.591, 4.593, 8.215], [3.182, 3.674, 8.847], [3.182, 3.674, 5.687]]}, "structure_after_relaxing": {"cell_A": [[6.364, 0.0, 0.0], [-3.182, 5.511, 0.0], [0.0, 0.0, 10.137]], "symbols": ["Al", "N", "Al", "N", "Ga", "N", "Ga", "N", "Al", "N", "Al", "N", "Ga", "N", "Ga", "N", "Ga", "N", "Ga", "N", "Al", "N", "Ga", "N", "Ga", "N", "Al", "N", "Ga", "N", "Al", "N"], "positions_A": [[0.004, 1.837, 1.272], [0.036, 1.854, 3.171], [1.59, 0.916, 3.771], [1.558, 0.897, 0.693], [0.008, 1.84, 6.3], [0.004, 1.841, 8.246], [1.594, 0.918, 8.867], [1.627, 0.935, 5.672], [-1.596, 4.592, 1.271], [-1.597, 4.593, 3.182], [-0.005, 3.673, 3.758], [-0.037, 3.655, 0.704], [-1.592, 4.592, 6.301], [-1.624, 4.574, 8.258], [-0.006, 3.675, 8.879], [-0.002, 3.676, 5.651], [3.18, 1.845, 1.264], [3.147, 1.861, 3.213], [4.774, 0.922, 3.787], [4.807, 0.941, 0.676], [3.174, 1.842, 6.308], [3.175, 1.878, 8.216], [4.767, 0.924, 8.853], [4.738, 0.937, 5.739], [1.601, 4.588, 1.263], [1.597, 4.553, 3.218], [3.188, 3.675, 3.786], [3.222, 3.694, 0.616], [1.592, 4.583, 6.311], [1.621, 4.569, 8.273], [3.185, 3.67, 8.855], [3.184, 3.634, 5.678]]}}, "superlattice_before_relaxing": {"cell_A": [[6.364, 0.0, 0.0], [-3.182, 5.511, 0.0], [0.0, 0.0, 30.992]], "symbols": ["In", "N", "Al", "N", "Al", "N", "Al", "N", "Al", "N", "In", "N", "Ga", "N", "Al", "N", "Ga", "N", "Al", "N", "In", "N", "Al", "N", "Al", "N", "Ga", "N", "In", "N", "Al", "N", "In", "N", "Al", "N", "Al", "N", "In", "N", "Ga", "N", "Al", "N", "Al", "N", "Ga", "N", "Al", "N", "Al", "N", "Ga", "N", "Ga", "N", "Al", "N", "Al", "N", "Ga", "N", "Ga", "N", "Ga", "N", "Ga", "N", "Al", "N", "Ga", "N", "Ga", "N", "Al", "N", "Ga", "N", "Al", "N", "Al", "N", "Al", "N", "Al", "N", "Al", "N", "Ga", "N", "Ga", "N", "Ga", "N", "Al", "N"], "positions_A": [[0.01, 1.832, 1.305], [0.011, 1.714, 3.394], [1.575, 0.896, 3.94], [1.679, 0.827, 0.552], [-0.007, 1.798, 6.603], [-0.011, 1.812, 8.578], [1.59, 0.902, 9.213], [1.474, 0.875, 5.865], [-1.588, 4.612, 1.251], [-1.659, 4.708, 3.136], [-0.013, 3.71, 3.988], [-0.014, 3.809, 0.594], [-1.614, 4.6, 6.629], [-1.62, 4.584, 8.617], [-0.02, 3.672, 9.217], [-0.083, 3.582, 6.106], [3.171, 1.812, 1.303], [3.173, 1.786, 3.308], [4.789, 0.911, 3.903], [4.68, 0.844, 0.597], [3.193, 1.845, 6.591], [3.181, 1.847, 8.734], [4.762, 0.915, 9.265], [4.904, 0.98, 5.782], [1.58, 4.607, 1.244], [1.661, 4.693, 3.149], [3.195, 3.706, 3.814], [3.186, 3.703, 0.686], [1.643, 4.605, 6.664], [1.603, 4.583, 8.784], [3.188, 3.67, 9.311], [3.296, 3.74, 5.747], [0.01, 1.832, 11.83], [0.011, 1.714, 13.919], [1.575, 0.896, 14.465], [1.679, 0.827, 11.077], [-1.588, 4.612, 11.776], [-1.659, 4.708, 13.661], [-0.013, 3.71, 14.512], [-0.014, 3.809, 11.119], [3.171, 1.812, 11.828], [3.173, 1.786, 13.833], [4.789, 0.911, 14.428], [4.68, 0.844, 11.122], [1.58, 4.607, 11.769], [1.661, 4.693, 13.674], [3.195, 3.706, 14.339], [3.186, 3.703, 11.21], [0.004, 1.837, 17.059], [0.036, 1.854, 18.958], [1.59, 0.916, 19.558], [1.558, 0.897, 16.48], [0.008, 1.84, 22.087], [0.004, 1.841, 24.033], [1.594, 0.918, 24.654], [1.627, 0.935, 21.459], [-1.596, 4.592, 17.059], [-1.597, 4.593, 18.969], [-0.005, 3.673, 19.545], [-0.037, 3.655, 16.491], [-1.592, 4.592, 22.088], [-1.624, 4.574, 24.045], [-0.006, 3.675, 24.666], [-0.002, 3.676, 21.438], [3.18, 1.845, 17.052], [3.147, 1.861, 19.0], [4.774, 0.922, 19.574], [4.807, 0.941, 16.463], [3.174, 1.842, 22.095], [3.175, 1.878, 24.004], [4.767, 0.924, 24.64], [4.738, 0.937, 21.526], [1.601, 4.588, 17.05], [1.597, 4.553, 19.005], [3.188, 3.675, 19.573], [3.222, 3.694, 16.403], [1.592, 4.583, 22.098], [1.621, 4.569, 24.061], [3.185, 3.67, 24.642], [3.184, 3.634, 21.465], [0.004, 1.837, 27.196], [0.036, 1.854, 29.095], [1.59, 0.916, 29.695], [1.558, 0.897, 26.616], [-1.596, 4.592, 27.195], [-1.597, 4.593, 29.106], [-0.005, 3.673, 29.681], [-0.037, 3.655, 26.628], [3.18, 1.845, 27.188], [3.147, 1.861, 29.136], [4.774, 0.922, 29.71], [4.807, 0.941, 26.6], [1.601, 4.588, 27.186], [1.597, 4.553, 29.141], [3.188, 3.675, 29.709], [3.222, 3.694, 26.539]]}, "superlattice_after_relaxing": {"cell_A": [[6.364, 0.0, 0.0], [-3.182, 5.511, 0.0], [0.0, 0.0, 30.992]], "symbols": ["In", "N", "Al", "N", "Al", "N", "Al", "N", "Al", "N", "In", "N", "Ga", "N", "Al", "N", "Ga", "N", "Al", "N", "In", "N", "Al", "N", "Al", "N", "Ga", "N", "In", "N", "Al", "N", "In", "N", "Al", "N", "Al", "N", "In", "N", "Ga", "N", "Al", "N", "Al", "N", "Ga", "N", "Al", "N", "Al", "N", "Ga", "N", "Ga", "N", "Al", "N", "Al", "N", "Ga", "N", "Ga", "N", "Ga", "N", "Ga", "N", "Al", "N", "Ga", "N", "Ga", "N", "Al", "N", "Ga", "N", "Al", "N", "Al", "N", "Al", "N", "Al", "N", "Al", "N", "Ga", "N", "Ga", "N", "Ga", "N", "Al", "N"], "positions_A": [[0.026, 1.846, 1.29], [0.019, 1.722, 3.391], [1.579, 0.904, 3.938], [1.7, 0.842, 0.553], [-0.003, 1.802, 6.608], [-0.012, 1.812, 8.593], [1.587, 0.902, 9.225], [1.476, 0.878, 5.872], [-1.578, 4.626, 1.242], [-1.655, 4.716, 3.137], [-0.01, 3.716, 3.985], [0.008, 3.833, 0.61], [-1.609, 4.604, 6.636], [-1.619, 4.585, 8.634], [-0.022, 3.671, 9.23], [-0.08, 3.586, 6.113], [3.178, 1.833, 1.305], [3.18, 1.796, 3.319], [4.798, 0.92, 3.905], [4.685, 0.848, 0.634], [3.194, 1.845, 6.594], [3.179, 1.845, 8.745], [4.761, 0.915, 9.272], [4.909, 0.985, 5.791], [1.596, 4.615, 1.262], [1.671, 4.698, 3.167], [3.205, 3.713, 3.822], [3.191, 3.72, 0.665], [1.645, 4.61, 6.668], [1.6, 4.583, 8.796], [3.187, 3.669, 9.315], [3.302, 3.744, 5.762], [0.002, 1.824, 11.854], [-0.005, 1.699, 13.963], [1.583, 0.893, 14.469], [1.672, 0.826, 11.097], [-1.6, 4.607, 11.788], [-1.684, 4.699, 13.68], [-0.011, 3.717, 14.485], [-0.019, 3.804, 11.142], [3.168, 1.815, 11.831], [3.169, 1.786, 13.842], [4.764, 0.897, 14.455], [4.676, 0.842, 11.134], [1.581, 4.605, 11.772], [1.667, 4.692, 13.681], [3.177, 3.694, 14.386], [3.182, 3.7, 11.216], [-0.004, 1.795, 17.026], [0.028, 1.823, 18.93], [1.584, 0.907, 19.551], [1.557, 0.865, 16.385], [0.006, 1.835, 22.078], [0.004, 1.84, 24.023], [1.593, 0.918, 24.653], [1.627, 0.932, 21.447], [-1.612, 4.589, 17.069], [-1.615, 4.589, 18.966], [-0.013, 3.655, 19.51], [-0.045, 3.646, 16.605], [-1.592, 4.585, 22.074], [-1.623, 4.575, 24.031], [-0.006, 3.675, 24.661], [-0.006, 3.665, 21.409], [3.172, 1.824, 16.999], [3.139, 1.848, 18.961], [4.765, 0.914, 19.569], [4.791, 0.91, 16.366], [3.171, 1.835, 22.094], [3.175, 1.877, 23.999], [4.769, 0.924, 24.642], [4.732, 0.933, 21.516], [1.606, 4.586, 17.063], [1.599, 4.548, 19.004], [3.181, 3.66, 19.566], [3.216, 3.691, 16.374], [1.585, 4.574, 22.084], [1.62, 4.569, 24.047], [3.186, 3.672, 24.63], [3.181, 3.622, 21.454], [0.007, 1.85, 27.212], [0.041, 1.875, 29.118], [1.612, 0.919, 29.678], [1.558, 0.905, 26.619], [-1.595, 4.594, 27.191], [-1.596, 4.595, 29.096], [0.001, 3.708, 29.706], [-0.034, 3.661, 26.621], [3.184, 1.861, 27.184], [3.153, 1.887, 29.129], [4.763, 0.926, 29.7], [4.813, 0.948, 26.602], [1.606, 4.59, 27.185], [1.608, 4.557, 29.135], [3.194, 3.69, 29.736], [3.226, 3.703, 26.522]]}, "run_times": ["r²SCAN+rVV10 relaxation of the 32-atom cell in our DFT code (32 atoms): 21 s on 16 vCPUs (Intel Xeon).", "HSE06 levels of the 32-atom cell in our DFT code (32 atoms): 46 s on 16 vCPUs (AMD EPYC).", "r²SCAN+rVV10 relaxation of a random cell of 256 atoms in our DFT code, 12 runs (256 atoms): 111 to 361 s each on 32 vCPUs (AMD EPYC, Intel Xeon).", "HSE06 levels of a random cell of 256 atoms in our DFT code, 6 runs (256 atoms): 114 to 186 s each on 32 vCPUs (AMD EPYC, Intel Xeon).", "HSE06 levels of a random cell of 256 atoms in our DFT code, 6 runs (256 atoms): 14 to 17 s each on one H100."]}